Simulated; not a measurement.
{"formula": "BaAgSeF", "space_group": "P4/nmm", "property": "point defect", "of": {"defect": "Ba vacancy"}, "method": {"name": "r²SCAN supercell at one k-point, searched from several starting structures in PBEsol, corrected for its size, and set against HSE06's band edges", "program": "VASP 6.6.1, with our DFT code for the band edges and the permittivity, and pydefect 0.10.1 for the correction"}, "notes": ["Charges from +2 to −2 were calculated, in a supercell of 48 atoms whose images lie 9.7 Å apart. There, at one mean-value k-point, away from Γ, VASP relaxed 21 defect structures with PBEsol, and then, with r²SCAN, the best at each charge that the defect held. A relaxation stops, often at its first step in the second functional, once it is predicted to gain under 4 meV more in the first or 8 meV in the second, and that gain is counted. One that runs out of steps may have up to 50 meV left. The size correction (after Kumagai and Oba) uses a static permittivity of 12.7 to 14.8 by axis.", "At a charge of 0 or above, the vacancy's holes can bond the anions around it in many ways. So further starting structures brought those anions together, or moved one towards the empty site. The most promising new structures, if any, were also relaxed in r²SCAN, and count where it finds them clearly lower. A still lower one isn't ruled out.", "Only the nearest neighbours are listed, so longer bonds may be left out.", "The remaining notes are on the crystal's structure and ground state.", "r²SCAN puts Cu's and Ag's filled d levels too high, so such a compound's gap is typically 0.6 to 1.1 eV too narrow, and can close."], "caution": "Some of these results are doubtful; see the notes after them.", "values": {"host_band_gap_eV": 2.27, "stable_charges": [-1, -2], "further_charges_may_be_stable": true, "transition_levels": [{"charges": "-1/-2", "above_valence_band_eV": null, "below_conduction_band_eV": null}], "formation_energy_with_fermi_level_at_valence_band_top_eV": {"-1": null, "-2": 2.66}, "formation_energy_with_fermi_level_in_mid_gap_eV": 0.39, "growth_for_these_energies": {"favours_the_defect": "most", "chemical_potentials_from_elements_at_0_K_eV": {"Ba": -5.25}, "in_equilibrium_with": ["solid BaF₂ from the Materials Project", "solid AgSe₂ (structure by analogy)", "solid Ag₂Se from the Materials Project"]}, "opposite_growth": {"chemical_potentials_from_elements_at_0_K_eV": {"Ba": -3.86}, "in_equilibrium_with": ["elemental Ag", "solid BaF₂ from the Materials Project", "solid BaSe from the Materials Project"], "adds_to_formation_energy_eV": 1.39}}, "structure": {"origin_choice": 2, "cell": {"a": 4.354, "c": 9.489}, "sites": [["Ag", "2a", 0.75, 0.25, 0], ["Ba", "2c", 0.25, 0.25, 0.3411], ["Se", "2c", 0.25, 0.25, 0.8185], ["F", "2b", 0.75, 0.25, 0.5]], "relaxed_in": "r²SCAN", "starting_structure": "a calculated one from the Materials Project"}, "ground_state": {"method": "r²SCAN", "program": "our DFT code", "energy_above_hull_meV_per_atom": 0, "magnetic_order": "none"}, "notes_on_the_results": {"notes": ["Aligned by the mean electrostatic potential, HSE06's valence-band top lies 0.39 eV below r²SCAN's, and its conduction-band bottom 0.17 eV above r²SCAN's, whose gap is 1.71 eV with the supercell's settings. Unless it is said below, a deep level stays put while those edges move, so its depth changes by that edge's shift.", "The level (−1/−2) isn't settled: at a charge of −1, no state was found that holds its hole, but with a calculated band mass of 1.1 free-electron masses that would be bound too tightly for a hydrogen-like model. It isn't known whether the defect can turn positive.", "At a charge of −2, its 4 nearest F (at first 2.65 Å away) move about 0.3 Å outwards.", "At a charge of 0 it or the atoms near it can rearrange, but the best such structure that was found misses being stable by 0.54 eV where it comes nearest: one Se atom nearby moves 1.9 Å towards the site, and then has 1 Se at 2.47 Å and 2 Ag at 2.57 to 2.78 Å.", "These further numbers aren't settled. With a calculated band mass of 1.1 free-electron masses, a hydrogen-like model would bind the hole at a charge of −1 by roughly 0.3 eV, though it doesn't hold for so tight an orbit.", "Whether a charge more positive than −1 is stable isn't known, since that turns on an energy that this method can't give.", "These numbers aren't settled, and are only for information. With the Fermi level at the valence-band top, the formation energy came out at 3.31 eV at a charge of +2, 2.98 eV at +1, 2.33 eV or less at 0 and 2.41 eV or less at −1. A bound isn't a run's energy, but that of the next charge with a weakly bound carrier added.", "F₂ is taken as no richer than at 1000 K and 1 bar, and all else is at 0 K. With the Fermi level less than 0.94 eV below the conduction-band bottom its energy is below zero, so it would form until it had pushed the Fermi level back."], "on_the_method": {"known_error": "This sort of defect wasn't checked systematically, but donors' levels deeper than 0.1 eV were 0.4 eV from measured ones on average, and anion vacancies' 0.6 eV; formation energies were 0.5 eV off for Schottky and Frenkel pairs, nearly all in halides, and a like calculation of neutral oxygen vacancies was 0.8 eV off."}}, "run_times": {"this_property": ["Our DFT code, r²SCAN single point (8 atoms, 64 k-points): 11 s on 4 vCPUs (AMD EPYC).", "Our DFT code, HSE06 single point (8 atoms, 64 k-points): 13 s on 16 vCPUs (AMD EPYC).", "Our DFT code, r²SCAN single point with band energies (8 atoms, 147 k-points, bands at 4 k-points): 11 s on 4 vCPUs (AMD EPYC).", "Our DFT code, r²SCAN DFPT Γ-point phonons, permittivity and Born charges with their ground state (8 atoms, 72 k-points, further k-points of its own for the field's response): 31 s on 16 vCPUs (AMD EPYC).", "pydefect, finite-size charge corrections, 15 runs: 1 to 3 s each on 4 vCPUs, summing to 36 s.", "Its runs, timed or not, include those on the perfect crystal, and any on an element, but not those behind its hull of competing phases."]}}